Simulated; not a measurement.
{"formula": "Sr3CuAu", "space_group": "C2/m", "property": "relaxed structure and formation energy", "method": {"name": "r²SCAN", "program": "dft", "known_error": "On alloys and other crystals with few anions or none in our tests, it missed measured formation enthalpies by 0.05 eV per atom and volumes by 1.5% on average. Its competing phases and elements may have used any of our builds. Put on one zero, their energies agreed within 0.13 meV per atom in nine of ten, but about one magnetic run in fifty ended in another state."}, "notes": ["DFT took every step of the relaxation. No distortion of lower symmetry was looked for, except any that an order of spins or orbitals brings, so the crystal may be unstable against one.", "The values with spin–orbit coupling rest on a further run, with no atom moved. All the others leave it out.", "The hull is built from a list of measured and predicted phases of these elements, in the same method. Most of those were relaxed by a learned potential and then loosely by DFT, which in a few left the potential's cell as it was.", "In our tests the cohesive energies of 22 transition metals missed by 0.4 eV per atom on average, and a compound carries its elements' errors in proportion.", "The states at the Fermi level are averaged over about 0.1 eV.", "A label such as Sr1 counts that element's sites, in the structure's order.", "The formation energy is relative to fcc Sr (ferromagnetic in r²SCAN, unlike the real metal; the moments lower that metal by about 8 meV per Sr atom), fcc Cu and fcc Au.", "Our list of phases has no other structure of this formula, so none was compared."], "caution": "Some of these results are doubtful; see the notes after them.", "values": {"formation_energy_eV_per_atom": -0.32, "energy_above_hull_meV_per_atom": 64, "cohesive_energy_eV_per_atom": 2.86, "band_gap_eV": 0.0, "states_at_fermi_level_per_eV_per_atom": 0.69, "unenhanced_sommerfeld_coefficient_mJ_per_K2_per_mol_of_atoms": 1.63, "density_g_per_cm3": 5.15, "volume_Å3_per_atom": 33.75, "magnetic_order": "none", "formation_energy_with_spin_orbit_eV_per_atom": -0.322, "band_gap_with_spin_orbit_eV": 0.0, "states_at_fermi_level_with_spin_orbit_per_eV_per_atom": 0.69, "dimensions_of_bonding": 3, "is_polar": false, "nearest_neighbours_Å": {"Cu–Cu": 2.47, "Sr–Cu": 2.97, "Sr–Au": 3.21}, "neighbours": {"Sr1": "4 Au (2 at 3.21 and 2 at 3.61 Å, the nearest two 85° apart), 9 Sr (1 at 3.63 and 8 at 4.14 to 4.33 Å) and 1 Cu at 4.04 Å", "Sr2": "3 Cu (1 at 3.21 and 2 at 3.33 Å), 3 Au (2 at 3.28 and 1 at 3.67 Å) and 4 Sr (2 at 3.93 and 2 at 4.03 Å)", "Sr3": "3 Cu (1 at 2.97 and 2 at 3.10 Å), 1 Au at 3.24 Å and 5 Sr (1 at 3.88, 2 at 3.93 and 2 at 4.14 Å)", "Cu": "2 Cu at 2.47 Å (122° apart) and 7 Sr (6 at 2.97 to 3.33 and 1 at 4.04 Å)", "Au": "8 Sr at 3.21 to 3.67 Å"}, "shortest_distances_of_other_pairs_Å": {"Au–Au": 3.83}, "lowest_mixture_of_other_formulas": [{"formula": "Sr2Au", "space_group": "Pbca", "share_of_atoms": 0.6, "formation_energy_eV_per_atom": -0.59, "structure_is_by_analogy": true}, {"formula": "SrCu", "space_group": "P6_3/mmc", "share_of_atoms": 0.4, "formation_energy_eV_per_atom": -0.076, "structure_is_from": "the Materials Project"}], "energy_above_that_mixture_meV_per_atom": 64, "lower_form_from_a_second_start": {"space_group": "C2/m", "cell": {"a": 18.106, "b": 4.24, "c": 9.368, "beta": 99.83}, "sites": [["Sr", "4i", 0.0554, 0, 0.3416], ["Sr", "4i", 0.2174, 0, 0.6969], ["Sr", "4i", 0.3958, 0, 0.0427], ["Cu", "4i", 0.2295, 0, 0.0408], ["Au", "4i", 0.4238, 0, 0.391]]}}, "structure": {"cell": {"a": 17.338, "b": 4.327, "c": 9.006, "beta": 92.41}, "sites": [["Sr", "4i", 0.0515, 0, 0.3287], ["Sr", "4i", 0.2379, 0, 0.6861], ["Sr", "4i", 0.3946, 0, 0.0649], ["Cu", "4i", 0.2235, 0, 0.0403], ["Au", "4i", 0.3948, 0, 0.4251]], "relaxed_in": "r²SCAN", "before_relaxation": {"source": "a calculated one from the Alexandria database", "space_group": "C2/m", "cell": {"a": 17.358, "b": 4.341, "c": 9.044, "beta": 91.35}, "sites": [["Sr", "4i", 0.0512, 0, 0.324], ["Sr", "4i", 0.2398, 0, 0.6866], ["Sr", "4i", 0.3948, 0, 0.065], ["Cu", "4i", 0.2209, 0, 0.045], ["Au", "4i", 0.3947, 0, 0.4261]]}}, "notes_on_the_results": {"notes": ["Started from a learned potential's guess instead, DFT relaxes the crystal into another form, with space group C2/m and 35.43 Å³ per atom, which is 9 meV per atom lower, and which the energy above the hull doesn't count.", "Neighbours in that form: Sr1 has 4 Au (2 at 3.25 and 2 at 3.28 Å) and 2 Sr at 3.86 and 4.04 Å. Sr2 has 3 Cu (1 at 3.19 and 2 at 3.26 Å), 2 Au at 3.32 Å and 3 Sr at 4.04 Å. Sr3 has 3 Cu (1 at 3.01 and 2 at 3.11 Å) and 1 Au at 3.22 Å. Cu has 2 Cu at 2.41 Å (123° apart) and 6 Sr at 3.01 to 3.26 Å. Au has 1 Au at 3.14 Å and 7 Sr at 3.22 to 3.32 Å.", "In that form the strongest bonds, judged by their lengths, form layers, and the shortest contact between those is Sr–Sr at 3.99 Å.", "The other values and the later notes are of the crystal, and not of that form.", "No lower state came from starting with parallel spins."]}, "run_times": {"relaxation_and_ground_state": ["The learned potential PET-MAD, first guess at the structure, which DFT may not use (10 atoms): 11 s on 4 vCPUs (AMD EPYC).", "r²SCAN single point, 4 runs (10 atoms): from 15 s (108 k-points, light settings) to 39 s (24 k-points, spin-polarised) on 4 vCPUs (AMD EPYC), summing to 1.8 min.", "r²SCAN single point, 11 runs (10 atoms): from 13 s (270 k-points) to 31 s (108 k-points, spin-polarised, light settings) on 16 vCPUs (AMD EPYC), summing to 4.2 min.", "r²SCAN relaxation, 4 runs (10 atoms): from 9 s (48 k-points, 4 steps) to 69 s (120 k-points, spin-polarised, 6 steps) on 16 vCPUs (AMD EPYC), summing to 1.9 min.", "r²SCAN single point with band energies (10 atoms, 150 k-points, bands at 196 k-points): 22 s on 16 vCPUs (AMD EPYC).", "r²SCAN single point with density of states (10 atoms, 80 k-points, 640-point k-mesh for the density of states): 16 s on 16 vCPUs (AMD EPYC).", "r²SCAN+SOC single point with density of states (10 atoms, 80 k-points, 640-point k-mesh for the density of states): 65 s on 16 vCPUs (AMD EPYC).", "Together these used 2.2 vCPU-hours."]}}